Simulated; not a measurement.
{"formula": "RbBe2P3O10", "space_group": "C2/c", "property": "point defect", "of": {"defect": "Be vacancy"}, "method": {"name": "r²SCAN supercell at one k-point, searched from several starting structures in PBEsol, corrected for its size, and set against HSE06's band edges", "program": "VASP 6.6.1, with our DFT code for the band edges and the permittivity, and pydefect 0.10.1 for the correction"}, "notes": ["Charges from +2 to −2 were calculated, in a supercell of 128 atoms whose images lie 12.2 Å apart. There, at one mean-value k-point, away from Γ, VASP relaxed 40 defect structures with PBEsol, and then, with r²SCAN, the best at each charge that the defect held. A relaxation stops, often at its first step in the second functional, once it is predicted to gain under 4 meV more in the first or 8 meV in the second, and that gain is counted. One that runs out of steps may have up to 50 meV left. The size correction (after Kumagai and Oba) uses a static permittivity of 4.7 to 6.1 by axis.", "Each charge's spin was chosen at a k-point that splits degenerate levels, and in PBEsol unless another came close there, so a higher one may be the true one.", "The remaining notes are on the crystal's structure and ground state.", "The gap in r²SCAN is typically 20 to 30% too narrow, by our tests."], "caution": "Some of these results are doubtful; see the notes after them.", "structure": {"cell": {"a": 12.213, "b": 8.715, "c": 8.956, "beta": 117.4}, "sites": [["Rb", "4e", 0, 0.2001, 0.25], ["Be", "8f", 0.2438, 0.0438, 0.0623], ["P", "4e", 0, 0.6188, 0.25], ["P", "8f", 0.1828, 0.1849, 0.7467], ["O", "8f", 0.0486, 0.2709, 0.6523], ["O", "8f", 0.106, 0.4727, 0.8763], ["O", "8f", 0.1707, 0.0675, 0.8625], ["O", "8f", 0.1955, 0.115, 0.6018], ["O", "8f", 0.2246, 0.1893, 0.1629]], "relaxed_in": "r²SCAN", "starting_structure": "a measured one from the Crystallography Open Database"}, "values": {"stable_charges": null, "transition_levels": null, "formation_energy_with_fermi_level_at_valence_band_top_eV": null, "formation_energy_with_fermi_level_in_mid_gap_eV": null}, "ground_state": {"method": "r²SCAN", "program": "our DFT code", "energy_above_hull_meV_per_atom": 0, "magnetic_order": "none"}, "notes_on_the_results": {"notes": ["The band edges are HSE06's, by our DFT code, 7.6 eV apart. Aligned by the mean electrostatic potential, HSE06's valence-band top lies 0.87 eV below r²SCAN's, and its conduction-band bottom 0.31 eV above r²SCAN's, whose gap is 6.42 eV with the supercell's settings. Unless it is said below, a deep level stays put while those edges move, so its depth changes by that edge's shift.", "The defect's levels aren't settled, since at a charge of +2, +1 and 0 a run didn't finish or didn't settle.", "The study goes on without counting those runs of the defect, so none of the numbers below is settled. As the Fermi level rises through the gap, the defect's charge goes from 0 to −1, then −2. (0/−1) isn't settled: it comes out 0.86 eV above the valence-band top and 6.74 eV below the conduction-band bottom, but would move towards the trapped hole's level by as much as that one is too deep. The crossing (0/−2) doesn't depend on that, and lies 2.36 eV above the valence-band top. (−1/−2) lies 3.86 eV above the valence-band top and 3.74 eV below the conduction-band bottom: its hole traps itself on a single O (one with 1 P and 1 Rb neighbours). That comes from the closed shell's own orbital, counted from the band edge, which avoids the self-interaction that spreads such a carrier. This level moves with that edge, so HSE06's shift is no part of its depth.", "At a charge of −2, its 4 nearest O (at first 1.60 to 1.66 Å away) move by 0.2 to 0.6 Å outwards. At a charge of 0, with two unpaired electrons and 58% of the atoms' spin on three O, its 4 nearest O (at first 1.60 to 1.66 Å away) move by up to 0.4 Å outwards. At a charge of −1 the defect has the trapped hole. 76% of its orbital is on one O, with 15% on another O nearby. The first O's bond to P, of 1.47 Å, lengthens by 0.08 Å, and its bond to Rb, of 2.75 Å, lengthens by 0.15 Å. Farther out, two O at 2.52 to 3.18 Å move most, by 0.26 to 0.30 Å.", "Formation energy, not settled: 1.50 eV with the Fermi level in mid-gap (4.44 eV at the valence-band top and −6.03 eV at the conduction-band bottom), under the conditions of growth that favour the defect most, with a chemical potential, counted from the element at 0 K, of −6.01 eV for Be, in equilibrium with O₂ gas at 1000 K and 1 bar and solid RbBeP₃O₉ (structure by analogy). Under the conditions that favour it least, it costs 3.35 eV more. Where the energy is below zero, the defect would form until it had moved the Fermi level.", "At a charge of −1 the defect can capture an electron from the conduction-band bottom, which frees 3.74 eV. Its luminescence isn't settled, since its levels aren't, so these numbers are only for information. The atoms then move, by 4.1 amu^½ Å in mass-weighted distance, and give 1.52 eV to phonons, so the emission peaks at 2.21 eV. Of that relaxation, 0.35 eV is the correction for the cell's size, mostly for the ions' polarisation beyond it. The motion and its forces are only those within the cell. By the forces that set off that motion, the phonons' mean energy is 95 meV, and so the Huang–Rhys factor is 16. That makes the band 0.90 eV wide at half its height in the cold, and 0.92 eV at 300 K. The two states' parabolas cross 0.80 eV up, which is the classical barrier to capture without light. Any error in HSE06's gap passes into these energies.", "At a charge of +2, +1 and 0 at least one starting structure didn't settle, or rearranged the whole cell, and is left out. At a charge of 0 or above, the vacancy's holes can bond the anions around it in many ways. So further starting structures brought those anions together, or moved one towards the empty site. The most promising new structures, if any, were also relaxed in r²SCAN, and count where it finds them clearly lower. A still lower one isn't ruled out. At a charge of +1, r²SCAN's own state would be stable. It is left out, since this method can't put a further hole's energy on the same footing as the trapped first one's, so the defect may well turn positive.", "These further numbers aren't settled. States at a charge of +2 and +1 aren't counted, since this method can't put a further, loosely held hole on the same footing as the trapped first one. If they are counted, then by r²SCAN's own states, at +2, +1, 0, −1 and −2, without the trapped one, (+2/+1) lies 0.12 eV above the valence-band top, and (+1/0) lies 1.14 eV above the valence-band top."], "on_the_method": {"known_error": "This sort of defect wasn't checked systematically, but donors' levels deeper than 0.1 eV were 0.4 eV from measured ones on average, and anion vacancies' 0.6 eV; formation energies were 0.5 eV off for Schottky and Frenkel pairs, nearly all in halides, and a like calculation of neutral oxygen vacancies was 0.8 eV off."}}, "run_times": {"this_property": ["Our DFT code, r²SCAN single point (32 atoms, 3×3×3 k-mesh): 12 s on 4 vCPUs (AMD EPYC).", "Our DFT code, HSE06 single point with band energies (32 atoms, 16 k-points, bands at 1 k-point): 68 s on 16 vCPUs (AMD EPYC).", "Our DFT code, r²SCAN single point with band energies (32 atoms, 48 k-points, bands at 4 k-points): 10 s on 16 vCPUs (AMD EPYC).", "Our DFT code, r²SCAN DFPT Γ-point phonons, permittivity and Born charges with their ground state (32 atoms, 3×3×3 k-mesh, further k-points of its own for the field's response): 52 s on 16 vCPUs (AMD EPYC).", "pydefect, finite-size charge corrections, 29 runs: 2 to 4 s each on 4 vCPUs, summing to 79 s.", "Its runs, timed or not, include those on the perfect crystal, and any on an element, but not those behind its hull of competing phases."]}}